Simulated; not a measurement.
{"formula": "Na2Ti(BO3)2", "space_group": "C2/m", "property": "electric field gradients and quadrupole couplings", "method": {"name": "r²SCAN", "program": "dft", "known_error": "In our tests on 74 crystals, 83 quadrupole couplings of various elements lay typically 10% from the measured ones, and within 25% four times in five, though small ones can be far off."}, "notes": ["The gradients are for atoms at rest. Vzz is the tensor's principal value of largest size. A coupling is the size of eQVzz/h, for the isotope's tabulated quadrupole moment Q (Stone, IAEA, INDC(NDS)-0833, 2021). A site's number counts its element's sites in the structure's order.", "The remaining notes are on the crystal's structure and ground state.", "The gap in r²SCAN is typically 20 to 30% too narrow, by our tests."], "caution": "Some of these results are doubtful; see the notes after them.", "values": {"sites": {"Na": {"Vzz_1e21_V_per_m2": 0.43, "asymmetry": 0.48, "isotope": "23Na", "quadrupole_coupling_size_MHz": 1.08, "highest_NQR_line_MHz": 0.558}, "Ti": {"Vzz_1e21_V_per_m2": -2.21, "asymmetry": 0.03, "isotope": "49Ti", "quadrupole_coupling_size_MHz": 13.2, "highest_NQR_line_MHz": 2.82}, "B": {"Vzz_1e21_V_per_m2": 2.69, "asymmetry": 0.0, "Vzz_axis": "at 89° to its shortest bond (to O)", "isotope": "11B", "quadrupole_coupling_size_MHz": 2.64, "highest_NQR_line_MHz": 1.32}, "O1": {"Vzz_1e21_V_per_m2": -6.29, "asymmetry": 0.97, "isotope": "17O", "quadrupole_coupling_size_MHz": 3.9, "highest_NQR_line_MHz": 1.03}, "O2": {"Vzz_1e21_V_per_m2": -6.29, "asymmetry": 0.8, "isotope": "17O", "quadrupole_coupling_size_MHz": 3.89, "highest_NQR_line_MHz": 1.06}}}, "structure": {"cell": {"a": 8.514, "b": 5.078, "c": 5.912, "beta": 118.1}, "sites": [["Na", "4i", 0.1982, 0, 0.6461], ["Ti", "2a", 0, 0, 0], ["B", "4i", 0.4315, 0, 0.2154], ["O", "4i", 0.2539, 0, 0.1382], ["O", "8j", 0.0245, 0.2674, 0.2559]], "relaxed_in": "r²SCAN", "starting_structure": "a calculated one from the Alexandria database"}, "ground_state": {"method": "r²SCAN", "program": "dft", "energy_above_hull_meV_per_atom": 8, "magnetic_order": "none"}, "notes_on_the_results": {"notes": ["By Löwdin's projections, B's p orbital along the axis of Vzz holds 0.54 electrons, and the two across it 0.65 each on average. These counts move charge from anions to cations, so they compare only between sites with like neighbours, and to about 0.03 electron. In our tests an imbalance of under 0.2 electron followed the gradient poorly.", "Where the asymmetry is near 1, Vzz's sign and axis say little."]}, "run_times": {"this_property": ["r²SCAN single point with electric field gradients (11 atoms, 360 k-points): 27 s on 4 vCPUs (Intel Xeon).", "r²SCAN single point (11 atoms, 360 k-points): 34 s on 4 vCPUs (Intel Xeon).", "Together these used 4.1 vCPU-minutes."]}}